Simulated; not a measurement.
{"formula": "CaPt3In2", "space_group": "P6/mmm", "property": "optical response and colour of a metal", "method": {"name": "r²SCAN", "program": "dft", "known_error": "In our tests on 21 metals, its reflectance near 633 nm missed the measured one by 4 percentage points in the median, but by 19 to 28 in copper, TiN and AuAl₂, and in an earlier test by 38 in VN."}, "notes": ["The spectrum is that of independent particles, without local fields or spin–orbit coupling. The free electrons' damping isn't calculated, but taken as 0.1 eV. The transitions between bands are smeared by 0.1 eV, and their lifetimes, which would smooth peaks and dips, are left out.", "A reflectance is a flat surface's at normal incidence, and the colour is that of its mirror reflection in daylight. They and ε are means over polarisations. The film is free-standing and has that mean ε, and the sunlight is AM1.5G. The sphere is far smaller than the wavelength, and a value for a range is a mean over photon energy.", "The lowest plasmon is taken as the first energy at which ε₁ rises through zero with an ε₂ under 2, or under 5 if that zero is sharp. The strongest peak of energy loss can lie far higher. Over 8 eV ε₁ often grazes zero, so the plasmon can be many eV wide, and another zero could have counted. Its energy hasn't been tested against measurement."], "values": {"unscreened_plasma_energy_of_free_electrons_eV": 5.61, "least_unscreened_plasma_energy_over_polarisations_eV": 3.36, "polarisation_of_plasmon_and_onset": "along c", "lowest_plasmon_eV": 11.25, "interband_onset_eV": null, "reflectance_percent": {"450 nm": 53, "550 nm": 68, "633 nm": 66, "650 nm": 66}, "permittivity_at_633_nm": {"ε1": -8.0, "ε2": 14}, "interband_ε2": {"0.5 eV": 19, "0.75 eV": 39, "1 eV": 45, "1.25 eV": 24, "1.5 eV": 19, "2 eV": 14, "3 eV": 5.3, "5 eV": 6.7}, "plasmonic_quality_−ε1/ε2_at_633_nm": 0.57, "colour_CIELAB": {"L*": 85, "a*": -5, "b*": 11, "C*": 12}, "sunlight_absorbed_by_an_opaque_piece_percent": 35, "daylight_through_a_10_nm_film_percent": 33, "width_of_hyperbolic_range_eV": 0.0, "absorption_of_a_small_sphere_in_water_um2_per_um3": {"400 to 700 nm": 26, "700 to 1350 nm": 4.0}, "mean_interband_ε2_from_800_to_2500_nm": 32}, "structure": {"cell": {"a": 5.729, "c": 4.29}, "sites": [["Ca", "1a", 0, 0, 0], ["Pt", "3g", 0.5, 0, 0.5], ["In", "2c", "1/3", "2/3", 0]], "relaxed_in": "r²SCAN", "starting_structure": "a calculated one from the Alexandria database"}, "ground_state": {"method": "r²SCAN", "program": "dft", "energy_above_hull_meV_per_atom": 95, "magnetic_order": "none"}, "notes_on_the_results": {"notes": ["The free electrons' plasma energy is 5.61 eV (3.4 across c and 8.5 along c). The plasmon is given for light polarised along c, where the crystal conducts best. That polarisation's ε₁ first rises through zero at 3.83 eV, but with an ε₂ of 4.4 that is too damped to count as a plasmon. With such a loss a zero counts only if its width is under a fifth of its energy, and this one's width is 1.23 eV. The lowest zero that is sharp, or has little loss, is the plasmon at 11.25 eV.", "Up to 8 eV, the mean ε₂ of the transitions between bands has local peaks of 51 at 0.9 eV and 7.2 at 5.2 eV. For light polarised along c, the ε₂ of the transitions between bands is already over 1 at 0.3 eV, the lowest energy that is looked at, so no onset is given. A clear window, in which it stays under 1 just above the plasmon, is looked for only where the plasmon lies under 5 eV.", "At 633 nm, by axis, ε is −1.8 + 18i across c and −21 + 5.5i along c. Depending on the polarisation, it reflects 54% across c and 90% along c, a contrast of 36 points.", "Between 0.5 and 5 eV, a small sphere of it in water absorbs with its most prominent peak at 3.64 eV, where its cross-section for each volume is 54 μm² per μm³ and ε is −1.5 + 4.1i for the polarisation that absorbs most. The sphere's plasmon needs ε₁ near −3.5 and a small ε₂.", "From 4.18 eV to 6.06 eV, ε₁ is negative for one polarisation and positive for another, and that is the widest of several such stretches. But to count as hyperbolic it has to be larger in size than ε₂ in both, and no such range is 0.05 eV wide. Within that stretch it comes nearest at 4.36 eV, where ε is 2.2 + 6.2i across c and −1.7 + 6.3i along c."]}, "run_times": {"this_property": ["r²SCAN single point with independent-particle optics (6 atoms, 640 k-points, 103 bands, k·p interpolation between the k-points): 86 s on 4 vCPUs (Intel Xeon)."]}}